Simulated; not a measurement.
{"formula": "K6RhF12", "space_group": "P-1", "property": "magnetic ground state among collinear orders", "method": {"name": "r²SCAN", "program": "dft", "known_error": "On insulators without a U in our tests, it told rightly whether a magnet has a net moment or is an antiferromagnet in 124 of 135, missed measured ordered moments by 0.4 μB on average, and gave an order to 9 of 22 that really have none. Its competing phases and elements may have used any of our builds. Put on one zero, their energies agreed within 0.13 meV per atom in nine of ten, but about one magnetic run in fifty ended in another state."}, "notes": ["The moments are spins alone, and a site's is that within a sphere whose radius is about 0.4 of its atom's shortest bond. That holds only a third to three quarters of a 4d or 5d ion's spin.", "A label such as F1 counts that element's sites, in the structure's order."], "caution": "Some of these results are doubtful; see the notes after them.", "structure": {"cell": {"a": 7.182, "b": 7.206, "c": 7.213, "alpha": 101.11, "beta": 93.07, "gamma": 105.15}, "sites": [["K", "2i", 0.1198, 0.536, 0.2776], ["K", "2i", 0.2694, 0.1714, 0.6415], ["K", "2i", 0.4724, 0.7472, 0.8072], ["Rh", "1a", 0, 0, 0], ["F", "2i", 0.041, 0.2508, 0.9362], ["F", "2i", 0.1125, 0.1234, 0.2539], ["F", "2i", 0.2079, 0.4839, 0.5994], ["F", "2i", 0.2564, 0.9872, 0.9299], ["F", "2i", 0.4021, 0.8702, 0.4864], ["F", "2i", 0.446, 0.5724, 0.1036]], "relaxed_in": "r²SCAN", "starting_structure": "a calculated one from the Alexandria database"}, "values": {"magnetic_order": "ferromagnetic", "kind_of_order_is_decided_in_this_method": false, "net_moment_μB_per_formula_unit": 3.0, "magnetisation_T": 0.099, "site_moments_μB": {"Rh": 0.59, "F1": 0.06, "F2": 0.06, "F5": 0.47, "F6": 0.48}, "list_of_orders": [{"order": "parallel spins (a net 3.0 μB per formula unit)", "energy_meV_per_magnetic_atom": 0}, {"order": "spins opposed in none of the Rh–Rh pairs at 7.18 Å and half at 7.21 Å, with other directions of the spins on F (a net 2.0 μB per formula unit)", "energy_meV_per_magnetic_atom": 0.2}, {"order": "spins opposed in all of the Rh–Rh pairs at 7.18 Å and all at 7.21 Å, with other directions of the spins on F (a net 2.0 μB per formula unit)", "energy_meV_per_magnetic_atom": 0.2}, {"order": "spins opposed in all of the Rh–Rh pairs at 7.18 Å and all at 7.21 Å, with other directions of the spins on F (a net 0.0 μB per formula unit)", "energy_meV_per_magnetic_atom": 0.2}]}, "ground_state": {"method": "r²SCAN", "program": "dft", "energy_above_hull_meV_per_atom": 37}, "notes_on_the_results": {"notes": ["By their coarse meshes of k-points, the list's energies can be several meV off.", "The lowest orders that were compared lie within 1 meV per magnetic atom of each other, so in this method the crystal would order only below about 10 K, if at all, unless other pairs of spins couple more strongly.", "The crystal's relaxation moved far from the starting structure.", "The crystal's relaxation began in space group R-3 with 19 atoms in the primitive cell, and didn't keep that symmetry.", "The magnetic order is undecided, since the lowest states are too close to rank with confidence. One of them has a net moment of 2.0 μB per formula unit, and the values are for another.", "This is the lowest state found from 33 collinear starts. The list's distances and energies, per Rh, are from rougher runs with fewer k-points, on one structure close to the final one. In the list, each spin on F was started as it lies to its nearest metal spin in this state, unless it has other directions. The list leaves out further states, from +0.4 up.", "The starting structure's symmetry leaves electrons in a partly filled degenerate level, so strains that split it were tried too, and led to this state.", "Parallel spins gain 579 meV per Rh on leaving the crystal's symmetry, under which the electrons share a degenerate level's orbitals equally. That comes from filling some of those orbitals rather than others, together with the distortion, and mostly from the filling if the atoms hardly move.", "Without a U, the gap in r²SCAN of a compound with moments on an open d shell can be several times too narrow.", "The ground state leaves out spin–orbit coupling, which is strong on Rh, and can change or remove the moments, and with them the order and any gap."]}}